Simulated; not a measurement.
{"formula": "LaP6N12H4", "space_group": "Aem2", "property": "electric field gradients and quadrupole couplings", "method": {"name": "r²SCAN", "program": "dft", "known_error": "In our tests on 74 crystals, none a known magnet or with a U, 83 quadrupole couplings lay typically 10% from the measured ones, but small ones can be far off, and in four salts with nearly degenerate d orbitals Fe's Mössbauer splittings were mostly 1.6 to 3 times too large."}, "notes": ["The gradients are for atoms at rest. Vzz is the tensor's principal value of largest size. A coupling is the size of eQVzz/h, for the isotope's tabulated quadrupole moment Q (Stone, IAEA, INDC(NDS)-0833, 2021). A site's number counts its element's sites in the structure's order.", "The gradients are those of the magnetic state, whose order, uneven filling of the orbitals or slight distortion can give a site a gradient or an asymmetry that the structure's symmetry forbids. Where it makes a site's atoms differ, the largest is given. An NQR line leaves out the hyperfine field of that order, which would split it.", "Our tests had no ²H, and no ¹⁴N in a molecule. Where water or a CH₃, NH₃ or NH₄ group turns, a measured coupling is an average, and can be far smaller.", "The remaining notes are on the crystal's structure and ground state.", "r²SCAN can choose the wrong magnetic order, or give one to a crystal that really has none."], "caution": "Some of these results are doubtful; see the notes after them.", "values": {"sites": {"La": {"Vzz_1e21_V_per_m2": 14.3, "asymmetry": 0.89, "isotope": "139La", "quadrupole_coupling_size_MHz": 71.2, "highest_NQR_line_MHz": 13.9}, "P1": {"Vzz_1e21_V_per_m2": 4.73, "asymmetry": 0.24}, "P2": {"Vzz_1e21_V_per_m2": -2.32, "asymmetry": 0.91}, "P3": {"Vzz_1e21_V_per_m2": 4.48, "asymmetry": 0.25}, "N1": {"Vzz_1e21_V_per_m2": 5.74, "asymmetry": 0.45, "Vzz_axis": "at 27° to its shortest bond (to P)", "isotope": "14N", "quadrupole_coupling_size_MHz": 2.84, "highest_NQR_line_MHz": 2.45}, "N2": {"Vzz_1e21_V_per_m2": -8.5, "asymmetry": 0.11, "Vzz_axis": "at 79° to the line to its nearest atom, an H", "isotope": "14N", "quadrupole_coupling_size_MHz": 4.2, "highest_NQR_line_MHz": 3.27}, "N3": {"Vzz_1e21_V_per_m2": 5.37, "asymmetry": 0.83, "Vzz_axis": "at 27° to its shortest bond (to P)", "isotope": "14N", "quadrupole_coupling_size_MHz": 2.66, "highest_NQR_line_MHz": 2.54}, "N4": {"Vzz_1e21_V_per_m2": 5.97, "asymmetry": 0.12, "Vzz_axis": "at 23° to its shortest bond (to P)", "isotope": "14N", "quadrupole_coupling_size_MHz": 2.95, "highest_NQR_line_MHz": 2.3}, "N5": {"Vzz_1e21_V_per_m2": -8.55, "asymmetry": 0.11, "Vzz_axis": "at 83° to the line to its nearest atom, an H", "isotope": "14N", "quadrupole_coupling_size_MHz": 4.23, "highest_NQR_line_MHz": 3.29}, "N6": {"Vzz_1e21_V_per_m2": 5.26, "asymmetry": 0.58, "Vzz_axis": "at 26° to its shortest bond (to P)", "isotope": "14N", "quadrupole_coupling_size_MHz": 2.6, "highest_NQR_line_MHz": 2.33}, "H1": {"Vzz_1e21_V_per_m2": 3.52, "asymmetry": 0.16, "isotope": "2H", "quadrupole_coupling_size_MHz": 0.243, "highest_NQR_line_MHz": 0.192}, "H2": {"Vzz_1e21_V_per_m2": 3.0, "asymmetry": 0.18, "isotope": "2H", "quadrupole_coupling_size_MHz": 0.207, "highest_NQR_line_MHz": 0.165}}}, "structure": {"cell": {"a": 8.642, "b": 23.431, "c": 4.882}, "sites": [["La", "4c", 0.2158, 0.25, 0], ["P", "8d", 0.0885, 0.1447, 0.4269], ["P", "8d", 0.2725, 0.0351, 0.3908], ["P", "8d", 0.4142, 0.1535, 0.4394], ["N", "8d", 0.0613, 0.1582, 0.1065], ["N", "8d", 0.1148, 0.0728, 0.4666], ["N", "8d", 0.2446, 0.1764, 0.5259], ["N", "8d", 0.283, 0.0215, 0.069], ["N", "8d", 0.4093, 0.0817, 0.4698], ["N", "8d", 0.446, 0.1746, 0.1296], ["H", "8d", 0.0138, 0.0528, 0.4177], ["H", "8d", 0.4823, 0.0637, 0.9753]], "relaxed_in": "r²SCAN", "starting_structure": "a guess, made by putting other elements into another crystal's structure, and relaxing or resizing it with learned potentials"}, "ground_state": {"method": "r²SCAN", "program": "dft", "energy_above_hull_meV_per_atom": 48, "magnetic_order": "ferromagnetic", "kind_of_order_is_decided_in_this_method": false}, "notes_on_the_results": {"notes": ["By Löwdin's projections, N2's p orbital along the axis of Vzz holds 1.77 electrons, and the two across it 1.35 each on average; N4's p orbital along the axis of Vzz holds 1.29 electrons, and the two across it 1.64 each on average; N5's p orbital along the axis of Vzz holds 1.78 electrons, and the two across it 1.36 each on average. These counts move charge from anions to cations, so they compare only between sites with like neighbours, and to about 0.03 electron. In our tests such counts followed large changes of a gradient, but not always those of about 10%.", "Where the asymmetry is near 1, Vzz's sign and axis say little.", "The remaining notes are on the crystal's structure and ground state.", "The crystal's relaxation began in space group Fmm2 with 23 atoms in the primitive cell, and didn't keep that symmetry.", "The magnetic order is undecided, since the lowest states are too close to rank with confidence.", "The gap depends on the order: in r²SCAN and on the same k-points, another state, with opposed spins and no net moment, has a gap that is 0.07 eV wider.", "Where a spin is spread over several atoms, as here, the gap in r²SCAN was typically about half of HSE06's in our tests."]}, "run_times": {"this_property": ["r²SCAN single point with electric field gradients (92 atoms, 144 k-points, spin-polarised): 13 min on 16 vCPUs (Intel Xeon).", "r²SCAN single point (92 atoms, 144 k-points, spin-polarised): 18 min on 16 vCPUs (Intel Xeon).", "Together these used 8.3 vCPU-hours."]}}